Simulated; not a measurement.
{"formula": "Ca3BiN", "space_group": "Pm-3m", "property": "barrier to an atom's migration", "of": {"atom": "N", "mechanism": "interstitial", "path": "the easiest"}, "method": {"name": "HSE06 in a supercell, on paths from nudged elastic bands in the learned potential PET-MAD", "program": "The DFT code, with UPET 0.3.1 and ASE 3.30 for the paths", "known_error": "In our tests on 21 barriers of charged defects in insulators, nearly all of them vacancies, HSE06 missed the measured one by 0.16 eV on average and was too low in 17, where r²SCAN missed by 0.13 eV; none of those defects was neutral."}, "notes": ["The barrier is the least energy, above the lowest form of one isolated interstitial, at which the hops that were found join into an endless path. The energy to make the interstitial, its binding to other defects, and zero-point motion are left out.", "The supercell has 80 atoms and repeats every 13.8 Å, with the crystal's lattice held. The supercell is neutral, but its interstitial may pass charge to the crystal's bands, and a real one may be charged. The lattice is r²SCAN's, and HSE06's own could give another barrier.", "HSE06 samples the supercell's whole zone with a mesh of 4 k-points.", "For such a defect a potential can be much farther from DFT than for a simple ion in a salt.", "The search follows a limited number of forms and hops, and can miss a lower path.", "Fixed settings of the search for hops, unless a run says otherwise: BFGS relaxes the defect's forms to 0.015 eV/Å or for 150 steps, whichever comes first. Each hop is first relaxed halfway along, in up to 5 of the roomiest ways past the atoms in between. Only hops that may bear on a barrier, and a few more, get a band, by one of those ways. Another way gets one only if its middle lies below that band's top, so a lower way can be missed. A band starts with 5 to 9 images between its ends, and has springs of 1 eV/Å² and the improved tangent. FIRE moves it to 0.3 eV/Å or for 25 steps, and then, with its top image climbing and looser limits for the others, to 0.04 eV/Å or for 80 steps. A band that passes a resting place is split there. A top image that hasn't settled is then moved on its own, by BFGS. A hop is given up if its ends relax to other places, if over 0.12 eV/Å is left on its top image, or if an atom jumps over 2.2 Å between images. In a larger cell BFGS relaxes each form and saddle to 0.01 eV/Å or for 110 steps, with a saddle kept from moving along its unstable mode, or along its band if none is found. It counts as lost there if its fastest atom's distance to one of its 4 nearest neighbours changes by over 0.3 Å. Any band still running 120 minutes into the search is stopped, and so is any relaxation at 180 minutes.", "Fixed settings of the denser bands in PET-MAD: up to 12 hops that still have no saddle, and may decide the easiest path or the barrier that was asked for, get such bands from two starts, and keep the lower. Those have 7 to 35 images between their ends, whatever number the run has set, and springs of 5 eV/Å². FIRE moves them whole for up to 250 steps, and only then do their top images climb, by BFGS. They are given up 220 minutes into the search, and in this potential the search's other two limits on time are 180 minutes longer than usual.", "Fixed settings of DFT's correction of a hop: it takes up to 10 quasi-Newton steps, which start from the potential's force constants and move no atom over 0.2 Å. They end once the next is predicted to change the energy by under 0.02 eV, or 0.06 after the last that is allowed, and that change is added. A saddle whose first forces reach 0.15 eV/Å (rms) is also tested by a step off it, if any step is left. HSE06 takes its own such steps after the semilocal functional's, from that one's geometry and force constants wherever it has settled the cell.", "The values leave out spin–orbit coupling.", "The remaining notes are on the crystal's structure and ground state.", "The ground state's two gaps alone don't show whether spin–orbit coupling has inverted the bands.", "Without spin–orbit coupling, the gap in r²SCAN of a compound of Pb, Bi or Po can be far wider than the real one, as it is in PbTe and Bi₂Te₃.", "With spin–orbit coupling a gap in r²SCAN is usually too narrow, unless the bands are inverted, so it needn't be nearer the real one than the gap without."], "caution": "Some of these results are doubtful; see the notes after them.", "values": {"barrier_eV": 1.09, "path_crosses_the_crystal": "in all three directions", "hops_calculated_in_DFT": [{"between": "form B and form C", "length_Å": 1.39, "saddle_above_the_lowest_form_eV": 1.09}], "energy_above_the_lowest_form_eV": {"form A": 0.0, "form B": 0.27, "form C": 1.07}, "neighbours_of_the_moving_atom": {"at_the_limiting_saddle": "1 Bi at 2.15 Å and 3 Ca at 2.19 to 2.44 Å", "nearest_other_atom_there": "Ca at 2.90 Å", "nearest_Bi_there_had_they_not_moved": "1.60 Å"}, "by_the_learned_potential_alone": {"barrier_without_size_correction_eV": 0.73, "energies_along_the_limiting_hop_without_size_correction_eV": [0.12, 0.17, 0.32, 0.53, 0.68, 0.73, 0.71], "limiting_hop_bows_by_Å": 0.0}}, "structure": {"cell": {"a": 4.885}, "sites": [["Ca", "3c", 0, 0.5, 0.5], ["Bi", "1a", 0, 0, 0], ["N", "1b", 0.5, 0.5, 0.5]], "relaxed_in": "r²SCAN", "starting_structure": "a measured one from the Crystallography Open Database"}, "ground_state": {"method": "r²SCAN", "program": "dft", "energy_above_hull_meV_per_atom": 0, "magnetic_order": "none"}, "notes_on_the_results": {"notes": ["The potential's own figures, the hops' lengths and the neighbours at the saddle come from structures that the learned potential PET-MAD relaxed and DFT didn't. The potential was trained on r²SCAN.", "As the potential relaxes it in this supercell, without DFT, the interstitial can rest in several forms. Form A is at (0.36, 0.50, 0.50), with 1 Ca at 2.11 Å and 1 N at 1.32 Å. Form B, which is 0.12 eV higher, is at (0.00, 0.00, 0.40), with 1 Bi at 2.25 Å and 4 Ca at 2.34 Å. Form C, which is 0.72 eV higher, is at (0.00, 0.23, 0.23), with 1 Bi at 2.15 Å and 1 Ca at 2.17 Å.", "The search found no way from form A onto the endless path that is as low as the path itself, whose forms lie about 0.3 eV or more above that one. That difference is part of the barrier, which therefore suits interstitials that have had time to settle among their forms. One that is already on the path moves more easily. For the lowest interstitial, the limiting saddle and 1 of the other forms, DFT's energy is that of a structure which the potential relaxed and DFT didn't, since DFT's forces on it were already small. The path also needs 1 other kind of hop, with a lower saddle, which this calculation left to the potential.", "The barrier isn't corrected for the strain between the defect and its periodic copies, which is often worth 0.1 eV. The potential's correction, from a cell of 320 atoms (19.5 Å), wasn't applied, since the potential misses HSE06's energy for a form or saddle here by over 0.2 eV. The potential's own barrier is about the same in both cells, at 0.73 and 0.69 eV.", "For comparison, r²SCAN by the DFT code puts the limiting saddle 0.83 eV above the same form of the interstitial, in the same supercell, where HSE06 has 1.09. r²SCAN's forces were already small for the interstitial and the saddle, which it left as the potential had relaxed them.", "At the saddle the supercell has an empty level that doesn't lie clearly above the crystal's valence band, so the interstitial itself may be charged. A band's carriers are described poorly by so few k-points, which can shift the barrier.", "The supercell's net moment is 1.0 μB with the interstitial at rest, and 0.0 at the saddle. Each was started from one pattern of spins, and other states of the spins or orbitals, which weren't searched, could shift the barrier.", "On the interstitial and the saddle as the potential had relaxed them, HSE06 found forces of 0.12 and 0.03 eV/Å (rms), for which the change from relaxing, under 0.02 eV, was only estimated.", "Of 5 candidate hops, the potential has a finished band for 3. The search dropped 1 of the 5 beforehand, for lying over about 5 eV halfway or for sliding to another resting place. With no correction for the cell's size, it has the limiting hop's top at 0.73 eV. The lowest hops that this calculation left to the potential are one from form B to form B, of 0.97 Å along ⟨100⟩, with its top at 0.21 eV; one from form A to form A, of 0.66 Å along ⟨100⟩, at 0.54 eV. Those with no finished band include one from form A to form A, of 0.66 Å along ⟨100⟩, whose roughly relaxed middle lies at 0.01 eV.", "In the supercell the potential has 0.73 eV for the saddle that limits its own easiest path, and on the same structures, with no atom moved, a second potential, PET-OMat, has 0.67 eV."]}, "run_times": {"this_property": ["HSE06 single point (5 atoms, 5×5×5 k-mesh): 6 s on 16 vCPUs (Intel Xeon).", "HSE06 single point, 4 runs (81 atoms, 4 k-points, spin-polarised): 3.4 to 5.4 min each on 32 vCPUs (Intel Xeon), summing to 17 min.", "The learned potential PET-MAD, relaxations and nudged elastic bands for an interstitial's hops, then single points of the smaller cell in PET-OMat (81 atoms, at least 3 paths, minima and saddles relaxed again with 321 atoms): 2.7 min on 16 vCPUs (Intel Xeon).", "The learned potential PET-MAD, finite-difference Hessian to precondition DFT's steps, 4 runs (81 atoms): 58 to 62 s each on 4 vCPUs (AMD EPYC), summing to 4.0 min.", "r²SCAN single point, 5 runs (81 atoms, 4 k-points, spin-polarised): 34 to 49 s each on 16 vCPUs (Intel Xeon), summing to 3.4 min.", "Together these used 11 vCPU-hours."]}}